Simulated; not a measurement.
{"formula": "BaBiMgF7", "space_group": "P2_1/c", "property": "Bader charges", "method": {"name": "r²SCAN, with Bader's analysis of the density", "program": "our DFT code", "known_error": "In our tests on over 100 crystals, our DFT code's and VASP's mean charges of an element differed by 0.01 e in the median, and by about 0.3 e at most, in perchlorates, where our DFT code's match a calculation with all the electrons."}, "notes": ["Sites are numbered by element in the order of the structure's list, and are given only where an element's atoms differ by 0.05 e or more.", "A Bader charge is not an oxidation state: in a salt it's usually smaller, and in an alloy it also counts how the atoms share the space.", "Our own script averages the atoms' charges, and gives any maximum of the density on a bond between two like atoms of a non-metal or metalloid to those atoms.", "The values leave out spin–orbit coupling.", "The remaining notes are on the crystal's structure and ground state.", "Without spin–orbit coupling, the gap in r²SCAN of a compound of Pb, Bi or Po can be far wider than the real one, as it is in PbTe and Bi₂Te₃.", "With spin–orbit coupling a gap in r²SCAN is usually too narrow, so it needn't be nearer the real one than the gap without."], "caution": "The crystal's structure or ground state is in some doubt; see the notes after the results.", "structure": {"cell": {"a": 5.594, "b": 10.857, "c": 9.66, "beta": 93.52}, "sites": [["Ba", "4e", 0.2468, 0.1551, 0.0259], ["Bi", "4e", 0.2743, 0.5784, 0.1385], ["Mg", "4e", 0.207, 0.6481, 0.7938], ["F", "4e", -0.0036, 0.2099, 0.273], ["F", "4e", 0.091, 0.5504, 0.639], ["F", "4e", 0.0769, 0.1128, 0.591], ["F", "4e", 0.3177, 0.7292, 0.9709], ["F", "4e", 0.3536, 0.0018, 0.3848], ["F", "4e", 0.3961, 0.5197, 0.3502], ["F", "4e", 0.4781, 0.7507, 0.7255]], "relaxed_in": "r²SCAN", "starting_structure": "a calculated one from the Materials Project"}, "values": {"mean_charges_e": {"Ba": 1.76, "Bi": 2.26, "Mg": 1.79, "F": -0.83}, "charges_of_unlike_sites_e": {"F1": -0.83, "F2": -0.87, "F3": -0.84, "F4": -0.83, "F5": -0.82, "F6": -0.79, "F7": -0.83}, "mean_basin_volumes_Å3": {"Ba": 24.1, "Bi": 16.4, "Mg": 4.5, "F": 14.5}}, "ground_state": {"method": "r²SCAN", "program": "our DFT code", "energy_above_hull_meV_per_atom": 43, "magnetic_order": "none"}, "notes_on_the_results": {"notes": ["The remaining notes are on the crystal's structure and ground state.", "The ground state's band edges weren't searched for again with spin–orbit coupling, so its gap with that may be too wide."]}, "run_times": {"this_property": ["Our DFT code, r²SCAN single point with Bader charges (40 atoms, 72 k-points): 50 s on 16 vCPUs (Intel Xeon)."]}}